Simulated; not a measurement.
{"formula": "La2MgPtO6", "space_group": "R-3", "property": "band gap", "method": {"name": "HSE06, without phonons or spin–orbit coupling, but for the values that name the coupling", "program": "dft", "known_error": "We have no test on such crystals, and in our tests on nine compounds of Pd, Pt or Ir without moments, none an oxide, fluoride or chloride, HSE06 missed the measured gap by 0.3 eV on average, either way."}, "notes": ["If this gap lies between the filled and the empty d levels of Pt, excitations within that shell can absorb light far below it.", "The change that spin–orbit coupling makes to the gap is from HSE06 made self-consistent with it.", "Coordinates of k are in the reciprocal axes of the conventional cell."], "structure": {"cell": {"a": 5.666, "c": 13.361}, "sites": [["La", "6c", 0, 0, 0.2508], ["Mg", "3a", 0, 0, 0], ["Pt", "3b", 0, 0, 0.5], ["O", "18f", 0.0028, 0.4247, 0.2496]], "relaxed_in": "r²SCAN", "starting_structure": "a calculated one from the Alexandria database"}, "values": {"band_gap_eV": 4.0, "gap_type": "direct", "valence_top_at": "zone-boundary point k = (0, 0.5, 1)", "conduction_bottom_at": "zone-boundary point k = (0, 0.5, 1)", "least_direct_gap_eV": 4.0, "band_gap_with_spin_orbit_eV": 3.99, "least_direct_gap_with_spin_orbit_eV": 3.99}, "ground_state": {"method": "r²SCAN", "program": "dft", "energy_above_hull_meV_per_atom": 8, "band_gap_eV": 2.69, "band_gap_with_spin_orbit_eV": 2.66, "magnetic_order": "none"}, "notes_on_the_results": {"notes": ["The remaining notes are on the crystal's structure and ground state.", "The crystal lies 8 meV per atom above another structure of this formula, one built by analogy with a form of Pr₂MgPtO₆, in space group P2_1/c."]}, "run_times": {"this_property": ["HSE06 single point (10 atoms, 4×4×4 k-mesh): 10 s on 16 vCPUs (AMD EPYC).", "HSE06 single point with band energies (10 atoms, 3×3×3 k-mesh, bands at 1 k-point): 7 s on 16 vCPUs (AMD EPYC).", "HSE06+SOC single point with band energies (10 atoms, 3×3×3 k-mesh, bands at 1 k-point): 32 s on 16 vCPUs (AMD EPYC).", "Together these used 13 vCPU-minutes."]}}